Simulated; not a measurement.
{"material": "amorphous Si₃₈Ge₂₂Te₄₀", "family": "selector and phase-change alloys", "design": {"base": "Te", "second": "Si", "second_percent": 38, "third": "Ge", "third_percent": 22, "fourth": null, "fourth_percent": 0}, "nominal_atomic_percent": {"Ge": 22.0, "Si": 38.0, "Te": 40.0}, "method": "One cell of this glass, which learned potentials quenched from the melt and DFT then relaxed. One cell's values scatter about the glass's. The melts were cooled under a load, which was chosen to bring six trial glasses near their measured densities. So fast a quench leaves more disorder than a real glass has, and the composition may really crystallise or unmix. VASP then calculated the cells in r²SCAN+rVV10 at one k-point, without spin. A cell counts as relaxed if no force is over 0.15 eV/Å. A learned potential proposes how the ions follow a strain or a field, and directions in which it slides are pinned. That can leave one cell's modulus a fifth too high. The moduli are Voigt's averages, an upper bound. Neighbours are counted within 0.4 Å of the sum of their covalent radii but not across four-membered rings, and their means are over the atoms. The mean bond length averages each kind of bond's median. The formation energy is from the elements' crystals and molecules, whose runs had their own cutoff and k-meshes, with no correction. The electrons' responses are plain r²SCAN's. The spectrum is of independent electrons on a finer mesh, with the empty bands raised by HSE06's shift. Tauc's line is fitted where α is 100,000 to 400,000 per cm. The index is at 1550 nm, from that spectrum alone. The index leaves out the defects' absorption, below the Tauc gap or under 0.25 eV in r²SCAN. A nearly gapless cell's index can be a fifth from the others'.", "check_against_measurements": {"summary": "Against measurements on chalcogenide films and glasses, this method's mean error, and its root-mean-square error in a change, were: density 3% low and 4% (32 cases, and 1 with no value); Young's modulus 14% low and 20% (32 cases); index 7% high and 11% (18 cases); dielectric constant κ 4% high and 24% (8 cases, and 2 with no value); Tauc gap 22% low and 29% (27 cases). Over amorphous materials of all sorts, they were 1% high and 2% for 50 bond lengths, and 1% high and 13% for 53 coordination numbers. Between like materials the Tauc gap did no better than predicting no change. There were too few cases to judge dielectric constant κ. No formation energy or thermal conductivity was compared.", "properties": {"density": {"bar": "met", "least_change_taken_as_resolved": "10%"}, "Young's modulus": {"bar": "missed, with an error in a change of 20%, against a bar of 13% and 44% for predicting no change", "least_change_taken_as_resolved": "22%"}, "refractive index": {"bar": "missed, with an error in a change of 11%, against a bar of 3.5% and 22% for predicting no change", "least_change_taken_as_resolved": "13%"}, "mean bond length": {"bar": "missed, with an error in a change of 2.7% among films, against a bar of 2% and 22% for predicting no change", "least_change_taken_as_resolved": "4%"}, "mean coordination number": {"bar": "missed, with an error in a change of 13% (15% among films), against a bar of 10% and 69% for predicting no change", "least_change_taken_as_resolved": "17%"}}, "failed": {"Tauc gap, between like materials": "an error in a change of 29%, against a bar of 9% and 24% for predicting no change"}}, "atoms_in_the_cell": {"Ge": 22, "Si": 38, "Te": 40}, "density_g_per_cm3": 4.55, "youngs_modulus_gpa": 40.702, "mean_coordination": 3.2, "mean_bond_length_angstrom": 2.526, "formation_energy_ev_per_atom": 0.093, "bulk_modulus_gpa": 29.127, "shear_modulus_gpa": 16.061, "failures": [], "structure_from_the_learned_potential": {"cubic_cell_side_angstrom": 14.169, "positions_angstrom": {"Ge": [[12.823, 7.319, 6.918], [12.131, 11.758, 6.149], [6.766, 0.92, 13.779], [3.267, 2.594, 7.207], [9.417, 2.232, 10.564], [4.193, 10.011, 7.313], [12.242, 8.232, 10.82], [10.191, 5.943, 12.76], [11.555, 12.702, 12.397], [4.232, 11.553, 12.556], [13.628, 4.169, 11.134], [6.16, 12.953, 0.927], [5.04, 5.815, 3.924], [0.425, 10.887, 10.075], [1.94, 4.056, 2.721], [13.124, 0.55, 12.235], [7.557, 8.802, 3.71], [6.073, 6.356, 6.091], [11.542, 11.304, 3.733], [9.055, 8.283, 7.667], [9.113, 6.371, 9.301], [5.864, 4.358, 9.522]], "Si": [[12.696, 5.453, 2.932], [2.726, 5.556, 4.363], [5.949, 0.53, 5.651], [2.563, 0.24, 7.097], [7.663, 0.49, 4.062], [4.552, 7.466, 7.577], [3.965, 13.494, 5.324], [10.254, 14.045, 8.614], [3.691, 3.214, 9.515], [5.296, 2.711, 5.944], [4.912, 9.236, 1.104], [8.114, 7.518, 5.635], [6.908, 11.086, 4.471], [9.513, 6.526, 0.858], [2.921, 0.138, 3.339], [9.984, 12.843, 6.601], [0.879, 7.95, 7.734], [4.62, 11.136, 5.09], [6.586, 10.698, 0.135], [0.558, 14.011, 3.662], [3.577, 2.335, 2.596], [2.511, 6.25, 7.87], [11.557, 8.892, 3.3], [7.571, 12.673, 2.87], [2.582, 1.325, 13.023], [3.835, 12.914, 1.673], [5.37, 3.426, 3.699], [2.102, 4.513, 6.369], [0.034, 0.258, 10.094], [0.168, 6.803, 1.996], [9.485, 8.421, 2.304], [7.878, 11.811, 6.544], [13.941, 3.609, 3.563], [3.455, 1.24, 10.837], [11.913, 6.924, 4.649], [5.919, 7.513, 2.405], [9.778, 12.166, 2.169], [2.258, 13.881, 9.47]], "Te": [[7.538, 3.822, 11.457], [10.024, 0.606, 4.943], [13.811, 4.08, 6.044], [13.914, 11.826, 2.636], [11.403, 2.691, 12.206], [7.017, 6.037, 0.652], [12.411, 12.828, 9.268], [7.522, 10.205, 8.44], [6.571, 13.62, 7.805], [3.103, 11.526, 10.089], [8.981, 13.836, 10.803], [11.919, 5.897, 8.95], [13.055, 8.807, 1.216], [3.42, 10.594, 2.786], [1.905, 5.61, 0.611], [1.543, 10.145, 6.719], [0.397, 2.566, 13.413], [12.79, 6.499, 12.819], [0.895, 8.265, 10.235], [4.463, 2.483, 0.158], [3.168, 9.016, 13.522], [2.402, 5.293, 10.267], [9.714, 5.679, 5.042], [5.87, 7.0, 9.733], [13.544, 10.744, 12.548], [5.579, 0.025, 11.413], [9.2, 10.226, 0.486], [1.362, 7.662, 4.073], [6.639, 10.429, 11.854], [13.06, 1.461, 2.665], [11.409, 9.518, 7.555], [0.2, 0.109, 6.154], [10.823, 4.449, 1.616], [10.347, 13.961, 0.574], [7.533, 2.611, 2.663], [0.177, 2.442, 9.03], [1.996, 13.233, 14.028], [10.255, 2.345, 8.128], [7.106, 4.08, 7.131], [9.325, 8.047, 11.36]]}}, "structure_relaxed_by_dft": {"cubic_cell_side_angstrom": 14.154, "positions_angstrom": {"Ge": [[12.874, 7.313, 6.81], [12.133, 11.728, 6.159], [6.805, 0.912, 13.751], [3.255, 2.591, 7.171], [9.365, 2.187, 10.644], [4.212, 10.012, 7.297], [12.101, 8.022, 10.684], [10.13, 5.849, 12.747], [11.574, 12.596, 12.464], [4.311, 11.692, 12.529], [13.598, 4.154, 11.081], [6.183, 12.951, 0.946], [5.025, 5.84, 3.95], [0.421, 10.828, 10.154], [1.931, 4.079, 2.633], [13.055, 0.535, 12.245], [7.537, 8.82, 3.703], [6.066, 6.356, 6.122], [11.515, 11.308, 3.736], [9.085, 8.243, 7.64], [9.109, 6.255, 9.193], [5.862, 4.345, 9.539]], "Si": [[12.691, 5.462, 2.875], [2.689, 5.563, 4.324], [5.944, 0.511, 5.676], [2.512, 0.254, 7.101], [7.678, 0.504, 4.106], [4.538, 7.452, 7.606], [3.948, 13.489, 5.329], [10.192, 13.919, 8.705], [3.708, 3.194, 9.47], [5.318, 2.703, 5.962], [4.897, 9.194, 1.079], [8.096, 7.52, 5.614], [6.886, 11.076, 4.462], [9.483, 6.55, 0.84], [2.95, 0.173, 3.327], [9.951, 12.754, 6.639], [0.885, 7.943, 7.77], [4.592, 11.138, 5.047], [6.606, 10.666, 0.16], [0.595, 13.993, 3.641], [3.607, 2.367, 2.579], [2.502, 6.228, 7.86], [11.535, 8.922, 3.244], [7.597, 12.684, 2.894], [2.58, 1.446, 13.01], [3.861, 12.952, 1.648], [5.376, 3.445, 3.734], [2.091, 4.514, 6.332], [0.014, 0.2, 10.121], [0.172, 6.851, 1.943], [9.457, 8.442, 2.286], [7.852, 11.752, 6.531], [13.919, 3.6, 3.504], [3.433, 1.26, 10.822], [11.878, 6.95, 4.572], [5.907, 7.513, 2.421], [9.788, 12.208, 2.135], [2.246, 13.832, 9.492]], "Te": [[7.47, 3.819, 11.54], [10.053, 0.59, 5.043], [13.784, 4.099, 5.997], [13.968, 11.754, 2.704], [11.385, 2.728, 12.228], [6.971, 6.08, 0.621], [12.395, 12.711, 9.255], [7.606, 10.199, 8.49], [6.575, 13.586, 7.833], [3.128, 11.484, 10.095], [9.042, 13.767, 10.995], [11.913, 5.839, 8.824], [12.985, 8.824, 1.116], [3.401, 10.613, 2.707], [2.003, 5.752, 0.579], [1.506, 10.168, 6.781], [0.372, 2.647, 13.374], [12.748, 6.396, 12.757], [0.877, 8.205, 10.288], [4.509, 2.552, 0.144], [3.248, 8.959, 13.414], [2.37, 5.216, 10.24], [9.699, 5.673, 4.972], [5.803, 6.988, 9.79], [13.786, 10.944, 12.686], [5.558, 0.041, 11.362], [9.204, 10.232, 0.451], [1.334, 7.694, 4.078], [6.675, 10.457, 11.853], [13.042, 1.422, 2.625], [11.442, 9.474, 7.563], [0.175, 0.197, 6.117], [10.77, 4.458, 1.632], [10.253, 14.076, 0.567], [7.567, 2.64, 2.721], [0.097, 2.333, 8.932], [2.017, 13.31, 13.991], [10.086, 2.233, 8.145], [7.124, 4.084, 7.155], [9.225, 7.896, 11.29]]}}, "run_times": ["melt and quench on a learned NEP in LAMMPS, and an anneal on PET-MAD-S 1.6, 6 runs (100 atoms): 1,336 to 1,446 s each on 4 vCPUs (AMD EPYC).", "r²SCAN+rVV10 relaxation in VASP, 6 runs (100 atoms): 298 to 887 s each on 16 vCPUs (AMD EPYC, Intel Xeon).", "r²SCAN response to a field in VASP, 3 runs (100 atoms): 2,886 to 3,622 s each on 16 vCPUs (AMD EPYC).", "r²SCAN+rVV10 force constants in VASP, 3 runs (100 atoms): 566 to 714 s each on 16 vCPUs (AMD EPYC).", "r²SCAN+rVV10 elastic constants in VASP, 6 runs (100 atoms): 885 to 3,074 s each on 16 vCPUs (AMD EPYC).", "HSE06 levels in VASP, 4 runs (100 atoms): 113 to 251 s each on 16 vCPUs (AMD EPYC, Intel Xeon).", "r²SCAN optical spectrum in VASP, 4 runs (100 atoms): 506 to 702 s each on 16 vCPUs (AMD EPYC).", "r²SCAN response to a field in VASP, with no result: 52 s on 16 vCPUs (Intel Xeon)."]}